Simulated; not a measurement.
{"formula": "Fe8Sn", "space_group": "I4/mmm", "property": "optical response and colour of a metal", "method": {"name": "r²SCAN", "program": "dft", "known_error": "In our tests on 21 metals, its reflectance near 633 nm missed the measured one by 4 percentage points in the median, but by 19 to 28 in copper, TiN and AuAl₂, and in an earlier test by 38 in VN."}, "notes": ["The spectrum is that of independent particles, without local fields or spin–orbit coupling. The free electrons' damping isn't calculated, but taken as 0.1 eV. The transitions between bands are smeared by 0.1 eV, and their lifetimes, which would smooth peaks and dips, are left out.", "A reflectance is a flat surface's at normal incidence, and the colour is that of its mirror reflection in daylight. They and ε are means over polarisations. The film is free-standing and has that mean ε, and the sunlight is AM1.5G. The sphere is far smaller than the wavelength, and a value for a range is a mean over photon energy.", "These are the figures of the magnetic order that is given, and can change much with that order. The plasma energy and colour can be far off if the moments are false.", "The lowest plasmon is taken as the first energy at which ε₁ rises through zero with an ε₂ under 2, or under 5 if that zero is sharp. The strongest peak of energy loss can lie far higher. Over 8 eV ε₁ often grazes zero, so the plasmon can be many eV wide, and another zero could have counted. Its energy hasn't been tested against measurement.", "The remaining notes are on the crystal's structure and ground state.", "r²SCAN puts the magnetic metals Cr, Fe and Co too low in energy beside many of their compounds, so one that has been made can seem unstable, most of all where that element is among its competing phases. r²SCAN puts grey tin, the reference for Sn, about 0.1 eV per atom too far below white tin, the metal (against the real difference in Mehl et al., arXiv:2010.07168). So a metal's formation energy can be about 0.1 eV too high for each Sn atom, as our fit to measured intermetallics also finds, with a wide scatter. That changes its energy above the hull only where elemental Sn is a competing phase.", "r²SCAN can give a metal moments that are too large, or that the real one lacks, and can choose the wrong order."], "structure": {"cell": {"a": 7.545, "c": 4.09}, "sites": [["Fe", "8h", 0.3298, 0.3298, 0], ["Fe", "8i", 0.3426, 0, 0], ["Sn", "2a", 0, 0, 0]], "relaxed_in": "r²SCAN", "starting_structure": "a calculated one from the Alexandria database"}, "values": {"unscreened_plasma_energy_of_free_electrons_eV": 5.26, "least_unscreened_plasma_energy_over_polarisations_eV": 5.11, "polarisation_of_plasmon_and_onset": "none, as they are those of the mean ε", "lowest_plasmon_eV": 17.22, "interband_onset_eV": null, "reflectance_percent": {"450 nm": 51, "550 nm": 55, "633 nm": 57, "650 nm": 57}, "permittivity_at_633_nm": {"ε1": -3.8, "ε2": 17}, "interband_ε2": {"0.5 eV": 89, "0.75 eV": 51, "1 eV": 31, "1.25 eV": 21, "1.5 eV": 17, "2 eV": 17, "3 eV": 14, "5 eV": 6.5}, "plasmonic_quality_−ε1/ε2_at_633_nm": 0.22, "colour_CIELAB": {"L*": 79, "a*": 1, "b*": 3, "C*": 3}, "sunlight_absorbed_by_an_opaque_piece_percent": 36, "daylight_through_a_10_nm_film_percent": 27, "width_of_hyperbolic_range_eV": 0.0, "absorption_of_a_small_sphere_in_water_um2_per_um3": {"400 to 700 nm": 17, "700 to 1350 nm": 5.5}, "mean_interband_ε2_from_800_to_2500_nm": 37}, "ground_state": {"method": "r²SCAN", "program": "dft", "energy_above_hull_meV_per_atom": 125, "magnetic_order": "ferromagnetic"}, "notes_on_the_results": {"notes": ["The free electrons' plasma energy is 5.26 eV (5.1 across c and 5.5 along c). The mean ε₁ first rises through zero at 6.06 eV, but with an ε₂ of 4.5 that is too damped to count as a plasmon. With such a loss a zero counts only if its width is under a fifth of its energy, and this one's width is 3.89 eV. The lowest zero that is sharp, or has little loss, is the plasmon at 17.22 eV.", "Up to 8 eV, the mean ε₂ of the transitions between bands has a local peak of 6.0 at 6.8 eV. It is already over 1 at 0.3 eV, the lowest energy that is looked at, so no onset is given. A clear window, in which it stays under 1 just above the plasmon, is looked for only where the plasmon lies under 5 eV.", "At 633 nm, depending on the polarisation, it reflects 56% across c and 59% along c, a contrast of 3 points.", "The absorption of a small sphere of it in water has no strong, clear peak between 0.5 and 5 eV, but rises to 79 μm² per μm³ by 5 eV. The sphere's plasmon needs ε₁ near −3.5 and a small ε₂.", "From 6.60 eV to 7.01 eV, ε₁ is negative for one polarisation and positive for another, and that is the widest of several such stretches. But to count as hyperbolic it has to be larger in size than ε₂ in both, and no such range is 0.05 eV wide. Within that stretch it comes nearest at 6.89 eV, where ε is −0.79 + 6.0i across c and 0.81 + 6.3i along c."]}, "run_times": {"this_property": ["r²SCAN single point with independent-particle optics (9 atoms, 768 k-points, 384-point k-mesh for the optics, 162 bands, k·p interpolation between the k-points, spin-polarised): 3.7 min on 4 vCPUs (AMD EPYC)."]}}